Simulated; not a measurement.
{"formula": "CsMo2O2(PO4)(P2O7)", "space_group": "P2/c", "property": "lattice thermal conductivity", "of": {"temperature_K": 600}, "method": {"name": "the phonons' Boltzmann equation by relaxation times, with three-phonon and isotope scattering but none by spins, and wave-like tunnelling between branches, on forces from r²SCAN+U", "program": "The DFT code and phono3py 4.13, with our own scripts for the force constants", "known_error": "In our tests near 300 K, some in PBEsol, crystals that were too anharmonic for this method or had imaginary modes came out at 0.3 to 4 times the measured value."}, "notes": ["The crystal is taken as perfectly ordered, and any mixing of its elements on one kind of site, as in a solid solution, would usually lower the conductivity, and greatly if their masses differ widely.", "The forces are those of the antiferromagnetic state that was calculated, at 0 K. Heat that the spins carry is left out, and so is their scattering of phonons. That scattering would lower the lattice's part, above all where the spins are disordered. In our test at 300 K, MnF₂, MnO and MnTe, and NiO and Fe₂O₃ with a U, came out at 0.7 to 1.4 times their measured conductivities, but Cr₂O₃ at 3.4 times.", "An element's sites are numbered in the order in which the structure lists them.", "Wavevectors q are in the reciprocal axes of the conventional cell.", "The remaining notes are on the crystal's structure and ground state.", "The gap in r²SCAN+U may be too narrow, but a U on Mo or W can also open a gap in a crystal that is really a metal.", "r²SCAN+U can choose the wrong magnetic order, or give one to a crystal that really has none.", "A U can give moments to a compound with one d electron that really has none, as it does the metal SrVO₃, and VO₂, whose ions really pair."], "caution": "Some of these results are doubtful; see the notes after them.", "structure": {"cell": {"a": 7.66, "b": 8.481, "c": 9.033, "beta": 101.32}, "sites": [["Cs", "2e", 0, 0.2016, 0.25], ["Mo", "4g", 0.2842, 0.2339, 0.9309], ["P", "2f", 0.5, 0.0462, 0.25], ["P", "4g", 0.3501, 0.4394, 0.6355], ["O", "2f", 0.5, 0.4649, 0.25], ["O", "4g", 0.0784, 0.1601, 0.9146], ["O", "4g", 0.2372, 0.3562, 0.7329], ["O", "4g", 0.2369, 0.4385, 0.0377], ["O", "4g", 0.3735, 0.1513, 0.14], ["O", "4g", 0.384, 0.0516, 0.8342], ["O", "4g", 0.4457, 0.3277, 0.5483]], "relaxed_in": "r²SCAN+U (U = 2.7 eV on Mo)", "starting_structure": "a calculated one from the Materials Project"}, "values": {"conductivity_W_per_m_K": null}, "ground_state": {"method": "r²SCAN+U", "program": "dft", "energy_above_hull_meV_per_atom": 0, "magnetic_order": "antiferromagnetic"}, "notes_on_the_results": {"notes": ["The conductivity isn't settled, since the fitted force constants give imaginary phonons, among them one of 21i cm⁻¹ at q = (0, 1/2, 0) (in the Brillouin zone of P2/c), with 69% of its kinetic energy on O (27% on O6 and 13% on O2) and 11% on Mo, so the crystal may be unstable at 0 K in this method, though the error from the fit or the k-points can be as large in a soft mode.", "With the imaginary modes simply left out, phono3py gives 0.75 W/(m K) at 600 K, as a mean over directions, with principal values from 0.39 to 1.1. That is by relaxation times and tunnelling, and without four-phonon scattering. It may be far off, and counts as no value. In our test in DFT, five real crystals with modes of up to 110i cm⁻¹ came out at 0.3 to 1.9 times their measured conductivities.", "Its harmonic spectrum, by frozen waves, leaves it unsettled whether any mode is imaginary. The lowest came out at 7i cm⁻¹ at q = (0, 1/2, 0)."]}, "run_times": {"this_property": ["Drawing of randomly displaced supercells: 6 s on 4 vCPUs (AMD EPYC).", "r²SCAN+U single point, 74 runs (spin-polarised): from 23 s (190 atoms, 1 k-point) to 3.5 min (190 atoms, 4 k-points) on 16 vCPUs, summing to 97 min.", "PBEsol+U single point, 3 runs (38 atoms, spin-polarised): from 28 s (3×3×3 k-mesh) to 88 s (72 k-points) on 16 vCPUs (Intel Xeon), summing to 2.5 min.", "PBEsol+U search for the lowest filling of the orbitals (38 atoms, 6 k-points, spin-polarised, light settings): 1.9 min on 4 vCPUs (Intel Xeon).", "PBEsol+U relaxation (38 atoms, 3×3×3 k-mesh, spin-polarised, 8 steps): 42 s on 16 vCPUs (AMD EPYC).", "PBEsol+U single point with band energies, 2 runs (38 atoms, 72 k-points, spin-polarised): 96 s (bands at 40 k-points) and 2.8 min (bands at 69 k-points) on 16 vCPUs (Intel Xeon).", "PBEsol+U DFPT permittivity and Born charges with their ground state (38 atoms, 36 k-points, further k-points of its own for the field's response, spin-polarised): 3.1 min on 16 vCPUs (Intel Xeon).", "phono3py, harmonic phonons, after a fit of force constants to given forces (38 atoms, 125 q-points): 8.4 min on 16 vCPUs (AMD EPYC).", "phono3py, phonon Boltzmann transport by relaxation times with three-phonon scattering, after a fit of force constants to given forces (38 atoms, 125 q-points): 14 min on 16 vCPUs (AMD EPYC).", "Together these used 35 vCPU-hours."]}}